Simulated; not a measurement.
{"formula": "Rb3Ce3GeS8", "space_group": "R-3m", "property": "Bader charges", "method": {"name": "r²SCAN+rVV10, with Bader's analysis of the density", "program": "our DFT code", "known_error": "In our tests on over 100 crystals, our DFT code's and VASP's mean charges of an element differed by 0.01 e in the median, and by about 0.3 e at most, in perchlorates, where our DFT code's match a calculation with all the electrons."}, "notes": ["Sites are numbered by element in the order of the structure's list, and are given only where an element's atoms differ by 0.05 e or more.", "A Bader charge is not an oxidation state: in a salt it's usually smaller, and in an alloy it also counts how the atoms share the space.", "Our own script averages the atoms' charges, and gives any maximum of the density on a bond between two like atoms of a non-metal or metalloid to those atoms.", "Electrons between the atoms, as in an electride, count as an atom's unless the density has a maximum there.", "The remaining notes are on the crystal's structure and ground state.", "r²SCAN leaves the 4f electron of trivalent Ce at the Fermi level, which can make an insulator a metal. A partly filled 4f shell has several states in r²SCAN, and a calculation can end in one that is up to 0.1 eV per atom above the lowest.", "r²SCAN+rVV10 can give a metal moments that are too large, or that the real one lacks, and can choose the wrong order."], "caution": "The crystal's structure or ground state is in some doubt; see the notes after the results.", "structure": {"cell": {"a": 8.185, "c": 22.836}, "sites": [["Rb", "9d", 0.5, 0, 0.5], ["Ce", "9e", 0.5, 0, 0], ["Ge", "3a", 0, 0, 0], ["S", "6c", 0, 0, 0.2673], ["S", "18h", 0.1659, 0.8341, 0.0615]], "relaxed_in": "r²SCAN+rVV10", "starting_structure": "a calculated one from the Alexandria database"}, "values": {"mean_charges_e": {"Rb": 0.82, "Ce": 1.95, "Ge": 0.93, "S": -1.15}, "charges_of_unlike_sites_e": {"S1": -1.24, "S2": -1.13}, "mean_basin_volumes_Å3": {"Rb": 28.6, "Ce": 19.2, "Ge": 17.5, "S": 33.3}}, "ground_state": {"method": "r²SCAN+rVV10", "program": "our DFT code", "energy_above_hull_meV_per_atom": 114, "magnetic_order": "ferromagnetic", "kind_of_order_is_decided_in_this_method": false}, "notes_on_the_results": {"notes": ["The basins leave out 3% of the cell, where the density is under 0.001 electrons per bohr³.", "The remaining notes are on the crystal's structure and ground state.", "The magnetic order is undecided, since the lowest states are too close to rank with confidence.", "The ground state's Fermi level lies less than 0.1 eV below a gap of about 0.4 eV, with 2 holes between them for every 15 atoms."]}, "run_times": {"this_property": ["Our DFT code, r²SCAN+rVV10 single point with Bader charges (15 atoms, 6×6×6 k-mesh, spin-polarised): 3.4 min on 16 vCPUs (Intel Xeon)."]}}